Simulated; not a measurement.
{"formula": "KIr2F11", "space_group": "I4/mcm", "property": "orbital make-up of the electronic states", "method": {"name": "r²SCAN, with Löwdin's projections of the states", "program": "our DFT code", "known_error": "In our tests on 61 crystals, our DFT code and VASP agreed within 0.05 eV on a centre and 1 point on a share nine times in ten, but another choice of orbitals often changes a share by 10 to 60% of itself, and typically moves a centre by 0.1 eV, or by 0.3 for an early metal's d and 0.7 for a metal's p."}, "notes": ["Our DFT code projects the states on free atoms' orbitals, made orthogonal by Löwdin's method, and our own script averages over energy, so counts and shares are approximate.", "A shell's centre is the mean energy of the middle 80% of its filled states, over all its element's atoms, and its marks are the means around their 10% and 90% points. Its count includes its share of the bonds, so a formally empty shell has one too.", "What a shell has below the lowest energy that is counted, as in the 2s bands of N, O and F, is left out, so its count can be short.", "Energies are from the valence-band top, and states are counted down to −12 eV, or −17 for K 3p. A shell may have gaps between its marks, so its centre is a mean and needn't be a level. Weight in a distant band can pull a mark far out, and the centre too.", "The shares of the highest filled and the lowest empty state are means over any states that are degenerate with them. Those within 0.3 eV can differ, since a flatter band nearby can outweigh that state.", "The rest of the states lies in shells that aren't named, such as most elements' outer s, or in no orbital, as between the atoms. Most metals' empty p shells aren't projected on, so their neighbours' counts and shares take in part of that weight.", "These states are calculated without spin–orbit coupling, which would split Ir 5d, and could mix or swap the make-up of the band edges.", "The remaining notes are on the crystal's structure and ground state.", "The ground state's two gaps alone don't show whether spin–orbit coupling has inverted the bands.", "With spin–orbit coupling a gap in r²SCAN is usually too narrow, unless the bands are inverted, so it needn't be nearer the real one than the gap without.", "The magnetic orders were compared without spin–orbit coupling, which is strong on Ir, and can change which is lowest.", "r²SCAN can choose the wrong magnetic order, or give one to a crystal that really has none."], "caution": "The crystal's structure or ground state is in some doubt; see the notes after the results.", "structure": {"cell": {"a": 9.303, "c": 11.044}, "sites": [["K", "4a", 0, 0, 0.25], ["Ir", "8h", 0.1508, 0.6508, 0], ["F", "4d", 0, 0.5, 0], ["F", "8h", 0.2914, 0.7914, 0], ["F", "32m", 0.0515, 0.2473, 0.3795]], "relaxed_in": "r²SCAN", "starting_structure": "a calculated one from the Alexandria database"}, "values": {"filled_shells": {"K 3p": {"electrons_per_atom": 6.0, "centre_eV": -11.13, "lower_mark_eV": -11.2, "upper_mark_eV": -11.1}, "Ir 5d": {"electrons_per_atom": 6.0, "centre_eV": -4.7, "lower_mark_eV": -7.5, "upper_mark_eV": -0.4}, "F 2p": {"electrons_per_atom": 5.5, "centre_eV": -4.25, "lower_mark_eV": -6.9, "upper_mark_eV": -2.3}}, "shares_within_0.3_eV_of_the_valence_band_top_percent": {"Ir 5d": 58, "F 2p": 41, "the rest": 1}, "shares_within_0.3_eV_of_the_conduction_band_bottom_percent": {"Ir 5d": 59, "F 2p": 39, "the rest": 1}, "shares_of_the_highest_filled_state_percent": {"Ir 5d": 58, "F 2p": 41, "the rest": 1}, "shares_of_the_lowest_empty_state_percent": {"Ir 5d": 59, "F 2p": 39, "the rest": 1}}, "ground_state": {"method": "r²SCAN", "program": "our DFT code", "energy_above_hull_meV_per_atom": 17, "magnetic_order": "antiferromagnetic", "kind_of_order_is_decided_in_this_method": false}, "notes_on_the_results": {"notes": ["The highest energy at which K 3p holds most of the states is −11.10 eV, and the next band begins 2.10 eV above that.", "The remaining notes are on the crystal's structure and ground state.", "The crystal's relaxation began in space group Ibam with 28 atoms in the primitive cell, and ended within 0.03 Å of the higher symmetry of space group I4/mcm.", "The magnetic order is undecided, since the lowest states are too close to rank with confidence.", "The gap depends on the order: in r²SCAN and on the same k-points, another state, with a net moment of 4.0 μB per formula unit, has a gap that is 0.17 eV narrower.", "Without a U, the gap in r²SCAN of a compound with moments on an open d shell can be several times too narrow.", "By the formula's charges, its Ir has four 5d electrons, and in an octahedron spin–orbit coupling usually leaves such an ion with no moment (J = 0). So the real crystal may well have no moments on Ir, and no order of them. In our tests K₂OsBr₆ and Ba₂YIrO₆ kept their moments even with the coupling, though both are really non-magnetic (Warzanowski et al., doi:10.1103/PhysRevB.108.125120, 2023; and Hammerath et al., arXiv:1707.06027, 2017)."]}, "run_times": {"this_property": ["Our DFT code, r²SCAN single point with density of states (28 atoms, 5×5×5 k-mesh, 9×9×9 k-mesh for the density of states, spin-polarised): 4.6 min on 16 vCPUs (Intel Xeon)."]}}